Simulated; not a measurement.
{"formula": "In3AlO6", "space_group": "R-3", "property": "Seebeck coefficient against doping and temperature", "of": {"carriers": "electrons"}, "method": {"name": "Boltzmann equation at a constant relaxation time, on HSE06's bands with spin–orbit coupling, as our own script fitted them to its levels and r²SCAN's", "program": "The DFT code and BoltzTraP2 26.3.1"}, "notes": ["BoltzTraP2 interpolated the bands from 238 k-points that symmetry leaves distinct, and misses further points near the edges by about 2 meV.", "Each mass is that of one parabolic band with as many electrons and the same conductivity or Seebeck coefficient.", "The values without an axis are for grains of all orientations side by side.", "While one sign of carrier conducts, the coefficient depends on how the relaxation time changes with energy, and not on its length. The second set of values has scattering in proportion to the density of states, which in doped crystals missed measurements by more, nearly always falling short, and sometimes had the wrong sign.", "The highest power factor is sought among the dopings of 10¹⁷ to 10²¹ per cm³ that give the coefficient the carriers' own sign, and leave the Fermi level within 0.5 eV of the gap.", "Doping only moves the Fermi level in the static crystal's bands, which is crude at 10²¹ per cm³. Phonon drag and polarons are left out, and whether the crystal can be so doped or so heated isn't calculated.", "The remaining notes are on the crystal's structure and ground state.", "The gap of an oxide of Zn, Cd, In or tetravalent Sn in r²SCAN is often half the real one."], "caution": "Some of these results are doubtful; see the notes after them.", "values": {"net_doping_per_cm3": [1e+18, 1e+19, 1e+20, 1e+21], "seebeck_coefficient_microvolt_per_K": {"300 K": [-321, -141, -37, null], "600 K": [-410, -219, -73, null], "900 K": [-464, -270, -105, null]}, "seebeck_coefficient_with_scattering_by_density_of_states_microvolt_per_K": {"300 K": [-272, -104, -21, null], "600 K": [-361, -174, -43, null], "900 K": [-413, -221, -66, null]}, "seebeck_coefficient_by_axis_microvolt_per_K": {"a": {"300 K": [-321, -141, -38, null], "600 K": [-410, -220, -73, null], "900 K": [-464, -270, -105, null]}, "c": {"300 K": [-321, -141, -37, null], "600 K": [-410, -219, -73, null], "900 K": [-464, -270, -105, null]}}, "conductivity_over_relaxation_time_1e18_per_ohm_m_s": {"300 K": [0.11, 1.0, 9.5, null], "600 K": [0.1, 1.0, 9.4, null], "900 K": [0.1, 0.99, 9.2, null]}, "conductivity_over_relaxation_time_by_axis_1e18_per_ohm_m_s": {"a": {"300 K": [0.11, 1.1, 9.6, null], "600 K": [0.1, 1.0, 9.5, null], "900 K": [0.1, 1.0, 9.3, null]}, "c": {"300 K": [0.1, 1.0, 9.2, null], "600 K": [0.1, 0.99, 9.1, null], "900 K": [0.097, 0.96, 8.9, null]}}, "fermi_level_above_the_conduction_band_bottom_eV": {"300 K": [-0.03, 0.05, 0.28, null], "600 K": [-0.12, 0.02, 0.27, null], "900 K": [-0.22, -0.03, 0.26, null]}, "conductivity_mass_in_electron_masses": {"300 K": [0.26, 0.27, 0.3, null], "600 K": [0.27, 0.28, 0.3, null], "900 K": [0.28, 0.29, 0.31, null]}, "seebeck_mass_in_electron_masses": {"300 K": [0.26, 0.26, 0.27, null], "600 K": [0.26, 0.26, 0.27, null], "900 K": [0.27, 0.27, 0.27, null]}, "highest_power_factor_over_relaxation_time_1e10_W_per_m_K2_s": {"300 K": 2.1, "600 K": 5.8, "900 K": 10}, "doping_at_that_power_factor_per_cm3": {"300 K": 1e+19, "600 K": 3e+19, "900 K": 6e+19}, "seebeck_coefficient_at_that_power_factor_microvolt_per_K": {"300 K": -129, "600 K": -131, "900 K": -135}, "gap_of_these_bands_eV": 3.34}, "structure": {"cell": {"a": 8.851, "c": 10.459}, "sites": [["In", "18f", 0.0422, 0.267, 0.2066], ["Al", "3a", 0, 0, 0], ["Al", "3b", 0, 0, 0.5], ["O", "18f", 0.0246, 0.1979, 0.4031], ["O", "18f", 0.0265, 0.1829, 0.8877]], "relaxed_in": "r²SCAN", "starting_structure": "a calculated one from the Alexandria database"}, "ground_state": {"method": "r²SCAN", "program": "dft", "energy_above_hull_meV_per_atom": 25, "magnetic_order": "none"}, "notes_on_the_results": {"notes": ["The bands are r²SCAN's, corrected by a fit to HSE06's own levels at 36 k-points. Near the edges the fit misses a point that is left out of it by about 3 meV, on average.", "The bands have a gap of 3.34 eV, against a gap of 2.37 eV in r²SCAN with spin–orbit coupling.", "Within 0.3 eV of their bottom, the conduction bands have minima at Γ (one valley).", "A null Seebeck coefficient at one doping is where the Fermi level would lie over 0.5 eV beyond the gap, which wasn't calculated."], "on_the_method": {"known_error": "In our only tests with gaps over 1 eV in r²SCAN, on three oxides and TiCoSb, whose gaps reach 2.2 eV, it fell short of all 14 measured coefficients, typically by a third."}}, "run_times": {"this_property": ["r²SCAN+SOC single point with band energies, 6 runs (20 atoms, 54 k-points): from 11 s (bands at 6 k-points) to 51 s (bands at 96 k-points) on 16 vCPUs, summing to 2.5 min.", "Gaussian-process model of a hybrid's correction to the bands, 3 runs: 2 s each on 4 vCPUs (AMD EPYC), summing to 6 s.", "HSE06+SOC single point with band energies, 4 runs (20 atoms, 3×3×3 k-mesh, light settings): from 66 s (bands at 9 k-points) to 1.9 min (bands at 6 k-points) on 32 vCPUs, summing to 5.9 min.", "BoltzTraP2, band interpolation and Boltzmann transport (20 atoms, 13 bands, 238 irreducible k-points): 7 s on 4 vCPUs (AMD EPYC).", "BoltzTraP2, band interpolation and search for valleys (20 atoms, 13 bands, 238 irreducible k-points): 4 s on 4 vCPUs (AMD EPYC).", "Together these used 3.8 vCPU-hours."]}}